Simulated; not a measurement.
{"material": "rutile TiO₂ with 1 Y for Ti and 1 V for Ti in 16 formula units, in the lowest arrangement found, stress-free", "wanted": "its permittivity, soft modes and gap, as a capacitor's dielectric", "series": ["rutile TiO₂ with 1 M for Ti and 1 V for Ti in 16 formula units, in the lowest arrangement found, stress-free: M changes", "rutile TiO₂ with 1 Y for Ti in 16 formula units, made neutral, in the lowest arrangement found, stress-free: what makes it neutral changes", "rutile TiO₂ with 1 Y for Ti and 1 M for Ti in 16 formula units, in the lowest arrangement found, stress-free: M changes", "rutile TiO₂ with n times 1 Y for Ti and 1 V for Ti, in the lowest arrangement found, stress-free: the share changes"], "method": "Plane-wave PAW DFT in VASP 6.6.1 (a patched build, r10), at 0 K and without spin, in a neutral periodic cell, Ti₁₄YVO₃₂. It has a cutoff of 600 eV, mostly the GW potentials, a correction for Pulay stress, and 8 k-points, moved a quarter of a step off Γ. The learned potential PET-MAD relaxed all 6 distinct arrangements of the added and missing atoms. It then searched for distortions from 190 shaken starts, and PBEsol relaxed its lowest 5 minima and went on from the lowest. The arrangements had two searches, of which the second and longer favoured symmetric ones, and replaced the first only if PBEsol put it 3 meV per formula unit lower. Each functional relaxed the atoms and the lattice itself, and went on downhill wherever a vibration at Γ was unstable, alone or with a strain, whose stiffness was taken from the learned potential. So only distortions with this cell's period were tried. Force constants are by central differences: along all 141 directions in PBEsol, and along the soft and polar ones (19 in r²SCAN+rVV10 and 24 in the LDA) in the others, with PBEsol's between the rest. Optical permittivities and Born charges are by perturbation theory, which VASP doesn't have for meta-GGAs. So each permittivity that is labelled r²SCAN+rVV10 has that functional's structure and forces, but PBEsol's optical part and Born charges on that structure. For fields of 1 MV/cm, the atoms are relaxed at fixed strain under the field's forces on their zero-field Born charges, with the symmetry that the field leaves. Gaps are on a finer mesh through Γ. A hybrid's is for the r²SCAN+rVV10 structure, as PBEsol's gap there plus the hybrid's change from it on a coarse mesh. The dielectric-dependent hybrid is PBE0 with its share of exact exchange set to 1 over PBEsol's mean optical permittivity there.", "definitions": "Permittivities are relative and at fixed strain, for one domain with classical ions at 0 K, and have no part from moving walls, hopping defects or carriers. a, b and c are the conventional axes of the ideal rutile structure, as this cell deforms them. Where it shears them, values along a, b and c are along the three perpendicular directions that lie nearest to them. A mean is a third of the trace. A numerical range is for every force constant being 0.1 eV/Å² stiffer or softer, and a permittivity is given as over a value where a direction that carries a dipole is too flat to resolve. The permittivity between two fields is the change in electric displacement over the change in field, each applied to the relaxed cell. An axis's soft mode is the lowest transverse vibration that gives at least a tenth of the ions' permittivity along it, or else the one that gives most. Where several give about a tenth, a slight change in the forces can change which that is. A negative frequency is an imaginary one. A polar distortion is one that allows a polarisation which the ions on their ideal sites wouldn't, and may be only a dopant's off-centring. Shifts are from the nearest ideal sites, less the anions' mean shift. Their polarisation has no part from the electrons, and includes that of the atoms that move around a dopant or vacancy, which isn't ferroelectricity. Space groups hold within 0.012 Å, and coordinations are Hoppe's effective ones. A cell's framework is the bonds of the cations on Ti's sites, up to 1.3 times each one's mean length. The cell counts as its phase while it keeps most of the ideal framework's bonds, gains few others, and keeps roughly its shape, so it may be tilted, distorted, or rebuilt around a dopant.", "known_errors": ["Against measurements, where the first method is judged by marks that were set beforehand. In these checks alone, a cell with any polar distortion counts as having a 1/ε of 0, since none of the measured crystals is ferroelectric.", "1/ε of rutile, anatase, SnO₂ and GeO₂ at room temperature, in r²SCAN+rVV10, PBEsol and the LDA: 7 values are off by a mean 27%, 31% and 21%, or with signs −23%, −31% and −19% (mark 20%). That misses.", "1/ε of rutile, titanates and BaZrO₃ under 50 K, in r²SCAN+rVV10, PBEsol and the LDA: 6 values are off by a mean 32%, 49% and 31%, or with signs −27%, −49% and −2.7% (mark 20%). That misses.", "1/ε between undoped oxides or their axes, in r²SCAN+rVV10, PBEsol and the LDA: 20 changes are off by 23%, 24% and 26% of their mean size (mark 50%); the sign is right in 20, 20 and 20 of 20 (mark 80%). That passes. Scored again afterwards, with each polar cell's own permittivity: 20 changes are off by 24%, 26% and 26% of their mean size; the sign is right in 20, 19 and 20 of 20.", "1/ε with doping or alloying, in rutile, perovskites and MgO, where Al in rutile has only a sign, in r²SCAN+rVV10, PBEsol and the LDA: 7 changes are off by 132%, 122% and 136% of their mean size (mark 50%); the sign is right in 8, 5 and 7 of 10 (mark 80%). That misses. Scored again afterwards, with each polar cell's own permittivity: 7 changes are off by 62%, 72% and 63% of their mean size; the sign is right in 8, 6 and 7 of 10.", "SrTiO₃'s permittivity between ±1 MV/cm at room temperature, from a fit that is probably extrapolated, and which of two directions in rutile a field lowers more, in r²SCAN+rVV10, PBEsol and the LDA: 1 value is off by 39%, 54% and 17%, or with signs 39%, 54% and 17% (mark 30%); the sign is right in 1, 1 and 1 of 1 (mark 100%). That misses.", "Undoped oxides' soft modes at room temperature, in r²SCAN+rVV10, PBEsol and the LDA: 11 values are off by a mean 17%, 27% and 15%, or with signs −14%, −27% and −9% (mark 15%). That misses.", "Undoped oxides' lattice constants at room temperature, in r²SCAN+rVV10, PBEsol and the LDA: 12 values are off by a mean 0.2%, 0.3% and 1.2%, or with signs −0.2%, −0.3% and −1.2% (mark 0.5%). That passes.", "Undoped oxides' optical permittivity, which for the first method is PBEsol's on its structure, in r²SCAN+rVV10, PBEsol and the LDA: 7 values are off by a mean 15%, 16% and 15%, or with signs 15%, 16% and 15% (mark 10%). That misses.", "Undoped oxides' gaps, mostly optical ones, in HSE06, the dielectric-dependent hybrid, r²SCAN+rVV10, PBEsol and the LDA: 18 values are off by a mean 8%, 6%, 29%, 42% and 40%, or with signs −2.6%, 3.0%, −29%, −42% and −40% (mark 10%); 11 changes are off by 38%, 20%, 38%, 48% and 43% of their mean size (mark 50%); the sign is right in 10, 11, 10, 9 and 10 of 11 (mark 80%). That passes.", "Undoped rutile TiO₂ is much too soft here. Its permittivity in r²SCAN+rVV10 is about 270 along a and 440 along c, against a measured 90 and 167 at room temperature, and 115 and 251 at 4 K (Samara and Peercy). So it probably turns polar too readily with strain or dopants. In PBEsol even the stress-free crystal distorts, by its vibration at (½, ½, ¼), which the real one doesn't.", "A ferroelectric cell's permittivity is that of one frozen domain. So a dopant or strain that makes it more polar can lower it here, and yet raise it at room temperature, by bringing the Curie point nearer. No such permittivity has a check against measurements.", "A finer k-mesh moved a soft mode's force constant by up to 0.1 eV/Å² in rutile, anatase and SrTiO₃, which is about 3% of a permittivity of 100, and 30% of one of 1,000. Equivalent axes can differ by as much. Four cases were repeated whole on finer meshes, which moved their gaps by under 1%.", "In the first 63 repeats in Quantum ESPRESSO, with other potentials, PBEsol's 1/ε differed by a median 3%. Soft crystals differed more: KTaO₃'s permittivity was about 330 here and 2,500 there, and BaO's 109 and 75.", "A doped cell is one arrangement, and not an average over them. So the arrangement, and the cell's shape, can decide the sign of a change, and of a trend with the share.", "The learned potential slightly favours polar forms. Of the first 135 cells that were searched again from another seed, two ended lower, by 1 and 4 meV per formula unit. "], "doubts": ["Some of these results are doubtful; see the notes after them."], "static_permittivity_along_a_b_c": {"r²SCAN+rVV10": [134, 130, 240], "PBEsol": ["over 150", "over 150", 303], "LDA": [168, 174, 276]}, "mean_static_permittivity": {"r²SCAN+rVV10": 168, "PBEsol": 225, "LDA": 206}, "principal_static_permittivities": {"r²SCAN+rVV10": [83.7, 180, 241], "PBEsol": [75.6, "over 230", 304], "LDA": [142, 198, 279]}, "optical_permittivity_along_a_b_c": {"PBEsol on the r²SCAN+rVV10 structure": [6.99, 6.99, 8.25], "PBEsol": [6.89, 6.89, 8.21], "LDA": [7.2, 7.2, 8.42]}, "along c (the most polarisable axis in PBEsol)": {"static_permittivity's_numerical_range": {"r²SCAN+rVV10": [223, 261], "PBEsol": [275, 338], "LDA": [255, 301]}, "permittivity_between_fields_of_±1_MV_per_cm": {"r²SCAN+rVV10": 241, "PBEsol": 305, "LDA": 222}, "polarisation_gained_in_each_field_uC_per_cm2": {"r²SCAN+rVV10": [18.4, 24.04], "PBEsol": [21.91, 31.87], "LDA": [18.62, 20.45]}, "energy_stored_in_each_field_J_per_cm3": {"r²SCAN+rVV10": [8.65, 12.09], "PBEsol": [10.03, 15.54], "LDA": [8.34, 9.02]}}, "soft_mode_along_a_b_c_per_cm": {"r²SCAN+rVV10": [139, 139, 72], "PBEsol": [-4, -4, 67], "LDA": [59, 59, 74]}, "its_share_of_the_ions'_permittivity": {"r²SCAN+rVV10": [0.36, 0.54, 0.16], "PBEsol": [0.47, 0.47, 0.29], "LDA": [0.26, 0.29, 0.23]}, "the_cell's_lowest_and_highest_optical_vibration_per_cm": {"PBEsol": [-4, 832]}, "gap_eV": {"r²SCAN+rVV10": 2.04, "PBEsol": 1.77, "LDA": 1.71, "HSE06": 3.14, "dielectric-dependent hybrid": 2.89}, "dielectric-dependent_hybrid's_share_of_exact_exchange": 0.135, "space_group": {"r²SCAN+rVV10": "P1, with a polar distortion", "PBEsol": "Cm, with a polar distortion", "LDA": "P1, with a polar distortion"}, "a_b_c_A": {"r²SCAN+rVV10": [4.615, 4.614, 2.983], "PBEsol": [4.626, 4.626, 2.972], "LDA": [4.574, 4.571, 2.951]}, "angles_deg": {"r²SCAN+rVV10": [90.1, 90.1, 89.2], "PBEsol": [90.1, 90.1, 89.1], "LDA": [90.0, 90.1, 89.5]}, "volume_per_formula_unit_A3": {"r²SCAN+rVV10": 31.76, "PBEsol": 31.79, "LDA": 30.84}, "mean_polar_shift_of_Ti_along_a_b_c_A": {"r²SCAN+rVV10": [-0.014, -0.013, 0.023], "PBEsol": [-0.019, -0.019, 0.026], "LDA": [-0.002, 0.004, 0.016]}, "polarisation_of_the_ions'_shifts_by_formal_charges_uC_per_cm2": {"r²SCAN+rVV10": 4.2, "PBEsol": 4.3, "LDA": 5.5}, "saddles_that_it_left": {"r²SCAN+rVV10": ["Cm, with a vibration of 17i per cm, for a gain of 0.07 meV per formula unit"], "LDA": ["Cm, with a vibration of 35i per cm, for a gain of 0.56 meV per formula unit"]}, "what_explains_them_in_r²SCAN+rVV10": {"by_element": {"Ti": {"mean_bond_A": 1.951, "shortest_bond_A": 1.826, "coordination": 5.8, "largest_shift_A": 0.21, "mean_PBEsol_born_charge_along_a_b_c_e": [5.99, 5.99, 7.38]}, "V": {"mean_bond_A": 1.797, "shortest_bond_A": 1.735, "coordination": 4.6, "largest_shift_A": 0.23, "mean_PBEsol_born_charge_along_a_b_c_e": [6.19, 6.28, 6.16]}, "Y": {"mean_bond_A": 2.189, "shortest_bond_A": 2.157, "coordination": 6.0, "largest_shift_A": 0.14, "mean_PBEsol_born_charge_along_a_b_c_e": [4.07, 4.08, 5.38]}, "O": {"largest_shift_A": 0.37, "mean_PBEsol_born_charge_along_a_b_c_e": [-2.94, -2.94, -3.59]}}, "framework's_bonds": {"ideal": 96, "lost": 0, "new": 0}, "valence_edge": {"over_the_mean_potential_at_the_oxygen_cores_eV": 122.76, "elements'_shares": {"O": 0.97}}, "conduction_edge": {"over_the_mean_potential_at_the_oxygen_cores_eV": 124.8, "elements'_shares": {"V": 0.52, "Ti": 0.35, "O": 0.13}}}, "changes": {"from": "rutile TiO₂, stress-free", "1000 over the mean static permittivity": {"r²SCAN+rVV10": 2.9, "PBEsol": 2.4, "LDA": 0.8, "methods_agree_on_the_sign": "yes"}, "the permittivity between fields of ±1 MV/cm along the most polarisable axis": {"r²SCAN+rVV10": -63.0, "PBEsol": -110.0, "LDA": -50.0, "methods_agree_on_the_sign": "yes"}, "the gap, in eV": {"r²SCAN+rVV10": -0.17, "PBEsol": -0.1, "LDA": -0.13, "HSE06": -0.26, "dielectric-dependent hybrid": -0.11, "methods_agree_on_the_sign": "yes"}}, "r²SCAN+rVV10_structure": {"cell_A": [[4.641, 4.64, 5.96], [4.65, 4.649, -5.973], [-4.58, 4.588, -5.967]], "fractional_positions": {"Ti": "0.1167 0.3741 0.9907; 0.9911 0.9941 0.9971; 0.3752 0.1125 0.0073; 0.1163 0.8815 0.4970; 0.0179 0.4982 0.5067; 0.3741 0.6345 0.4973; 0.6463 0.3818 0.4975; 0.8821 0.1288 0.4972; 0.2423 0.7431 0.9988; 0.6266 0.8642 0.0130; 0.4912 0.4935 0.9982; 0.8731 0.6141 0.0006; 0.7415 0.2439 0.9976; 0.7523 0.7478 0.4969", "V": "0.2658 0.2696 0.4971", "Y": "0.5119 0.9943 0.5208", "O": "0.0952 0.0938 0.4977; 0.2239 0.2776 0.6958; 0.4461 0.0564 0.7019; 0.0302 0.4704 0.3071; 0.1008 0.5963 0.0027; 0.2550 0.2476 0.3056; 0.1580 0.1485 0.0113; 0.3513 0.3421 0.0120; 0.5999 0.0972 0.0038; 0.0292 0.9745 0.8046; 0.2742 0.7196 0.8045; 0.1501 0.6492 0.4996; 0.3353 0.8398 0.4979; 0.5236 0.4711 0.8031; 0.2164 0.7763 0.1934; 0.3961 0.4035 0.4975; 0.5928 0.6000 0.4967; 0.7777 0.2276 0.8025; 0.4755 0.5317 0.1937; 0.6636 0.1702 0.4974; 0.8555 0.3518 0.4995; 0.7227 0.2831 0.1918; 0.9684 0.0239 0.1920; 0.7521 0.7467 0.7091; 0.9776 0.5208 0.6985; 0.5384 0.9610 0.2987; 0.4023 0.9010 0.0022; 0.7801 0.7184 0.3022; 0.6446 0.6643 0.9817; 0.8346 0.8571 0.9802; 0.9053 0.3978 0.0048; 0.8992 0.9047 0.4969"}}, "notes_on_the_results": {"doubts": ["In r²SCAN+rVV10, PBEsol and the LDA the cell is polar, so its permittivity may be a frozen ferroelectric's, and far from that at room temperature.", "In PBEsol a vibration is so flat that the space group, and the directions of any tilts or polarisation, aren't settled."]}, "run_times": ["a search with the learned potential PET-MAD, 3 runs (48 atoms): 178 to 374 s each on 16 vCPUs (AMD EPYC).", "a search with the learned potential PET-MAD, 3 runs (48 atoms): 205 to 442 s each on 32 vCPUs (AMD EPYC, Intel Xeon).", "PBEsol relaxation in VASP, 21 runs (48 atoms): 135 to 1,236 s each on 32 vCPUs (AMD EPYC, Intel Xeon).", "PBEsol forces on displaced atoms in VASP, 25 runs (48 atoms): 1,063 to 3,125 s each on 32 vCPUs (AMD EPYC, Intel Xeon).", "r²SCAN+rVV10 relaxation in VASP, 6 runs (48 atoms): 567 to 1,696 s each on 32 vCPUs (AMD EPYC, Intel Xeon).", "PBEsol permittivity and Born charges by perturbation theory in VASP, 3 runs (48 atoms): 3,300 to 6,363 s each on 32 vCPUs (AMD EPYC).", "r²SCAN+rVV10 forces on displaced atoms in VASP, 23 runs (48 atoms): 1,031 to 2,106 s each on 32 vCPUs (AMD EPYC, Intel Xeon).", "r²SCAN+rVV10 relaxation under constant forces in VASP, 5 runs (48 atoms): 2,595 to 4,057 s each on 32 vCPUs (AMD EPYC, Intel Xeon).", "r²SCAN+rVV10 levels on a fine mesh in VASP (48 atoms): 1,478 s on 32 vCPUs (AMD EPYC).", "PBEsol relaxation under constant forces in VASP, 4 runs (48 atoms): 396 to 1,219 s each on 32 vCPUs (AMD EPYC, Intel Xeon).", "PBEsol levels on a fine mesh in VASP, 4 runs (48 atoms): 733 to 1,123 s each on 32 vCPUs (AMD EPYC).", "LDA relaxation in VASP, 5 runs (48 atoms): 116 to 1,268 s each on 32 vCPUs (AMD EPYC, Intel Xeon).", "LDA forces on displaced atoms in VASP, 13 runs (48 atoms): 261 to 2,397 s each on 32 vCPUs (AMD EPYC, Intel Xeon).", "LDA permittivity and Born charges by perturbation theory in VASP (48 atoms): 3,553 s on 32 vCPUs (Intel Xeon).", "LDA relaxation under constant forces in VASP, 3 runs (48 atoms): 430 to 1,314 s each on 32 vCPUs (AMD EPYC, Intel Xeon).", "LDA levels on a fine mesh in VASP (48 atoms): 1,032 s on 32 vCPUs (AMD EPYC).", "HSE06 single point in VASP, 3 runs (48 atoms): 1,437 to 1,937 s each on 32 vCPUs (AMD EPYC, Intel Xeon).", "dielectric-dependent hybrid single point in VASP (48 atoms): 1,677 s on 32 vCPUs (AMD EPYC)."]}